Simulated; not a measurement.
{"material": "amorphous Si₃N₄", "defect": "Au in place of Si", "method": "These results are calculated by density functional theory, in the hybrid HSE06 unless a key names another functional. The film is modelled by 6 periodic cells, with no surface, which were chosen from 32 for a low energy, a wide gap and few dangling bonds. First learned NEP potentials quenched them from the melt at about 20 K/ps and a chosen density, with springs against gas molecules, and the learned PET-MAD-S 1.6 annealed those. r²SCAN then aged each by keeping whichever of over 100 local disturbances lowered it, and r²SCAN+rVV10 relaxed it to zero stress. Plain r²SCAN then relaxed its atoms once more. Each site is a random Si atom of a cell. The film only relaxes about the defect, and isn't melted or annealed with it, so an impurity that was there during growth may be bonded otherwise. Our plane-wave PAW DFT code relaxed each charge at fixed volume and spin, first in r²SCAN (500 eV) from distorted starts and from the neighbouring charges' structures, and then in HSE06 (450 eV) from the best of those, at Γ. Spin–orbit coupling and zero-point motion are left out. Charged cells have Kumagai and Oba's correction, and vertical levels that of Gake et al., both in our own code, with the film's dielectric constants from perturbation theory in r²SCAN, at Γ in one to three of its cells.", "known_error": "In our tests, mostly on vacancies, H and main-group guests in oxides and nitrides, a site's thermodynamic level in HSE06 moved by 0.05 eV in VASP at the same structures (root mean square), by 0.2 in a cell four times as large, and by 0.2 with 60% more starts, which moved a mean of six sites by 0.1. Most hardly moved, and a few by 1 eV or more. Those starts moved HSE06's vertical levels by 0.4 eV, and formation energies in both HSE06 and r²SCAN by 0.2, apart from two sites in Si₃N₄. Where we compared them, HSE06's gaps of such cells lay from about 1.5 eV under measured ones (SiO₂ and AlN) to about 1 over (Nb₂O₅), so whether a level near an edge is in a real film's gap isn't settled.", "check_against_measurements": "We found no measured level of an identified defect in an amorphous nitride. In HSE06, eleven vertical levels in amorphous oxides were 0.9 eV from measured absorption, photoemission and detrapping energies (root mean square), which misses our bar of 0.6, though an absorption also has the attraction that these leave out. The error in a change was 1.2 eV, against 2.1 for predicting none. HSE06's thermodynamic levels in two silicate glasses failed against redox potentials in melts: under 80% of pairs were in order, and changes were worse than predicting none. A melt compensates each charge and these cells don't, and the errors follow the defect's charge, by about 1 eV for each unit.", "definitions": "A level is the Fermi level at which two relaxed charges are equal in energy, whatever barrier lies between them. A vertical level keeps the atoms of its first charge, and has no attraction between electron and hole. Each method's edges are its own highest filled and lowest empty levels of the same cell with nothing added. They can be tail states, and they and the film's own traps can lie on the miscoordinated atoms that a fast quench leaves. U is the level at which a charge gains an electron less that at which it loses one. It is given only at sites where every carrier is on or beside the defect, and the spin on the Au changes in both steps with no bond between anions made or broken, so its mean needn't be the difference of the mean levels. A carrier counts as spread if under about half of it lies in a sphere of 15 atoms' volume. So small a cell can't hold a shallow, hydrogen-like state. A state with no unpaired electron is spin-restricted. Each method has its own state of each charge, which is the lowest that it found, except that one with a spread carrier has to be 0.7 eV lower to count, and one with a carrier trapped elsewhere 0.5 eV. Charges that weren't tried can be lower, as the film itself can trap further carriers. A bond is any contact within 0.45 Å of the covalent radii's sum that no third atom bridges at over 80°. Formation energies have the Fermi level at the method's own valence edge, and exchange atoms with fcc Au and Si. They leave out what the glass itself gained, where undoing the defect shows a gain. If the Au held all the change, its formal valence would be the charge plus 4. An atom's spin or share is that in its Voronoi cell.", "charges_tried": ["0", "−1", "−2", "−3"], "site": "1 of 6", "place_angstrom": [4.17, 4.9, 0.93], "bonds_of_the_Si_that_was_there_in_r2scan": "N at 1.66, N at 1.74, N at 1.74, N at 1.80 Å", "the_host_cells_atoms_by_number_of_bonds_in_r2scan": {"N": {"2": 2, "3": 59, "4": 3}, "Si": {"4": 47, "5": 1}}, "structure_before_relaxing_made_from_the_r2scan_host": {"lattice_angstrom": [[10.575, -0.064, 0.261], [-0.064, 10.598, 0.263], [0.263, 0.264, 11.013]], "positions_angstrom": {"N1": [5.86, 10.84, 11.1], "N2": [1.04, 10.21, 10.11], "N3": [1.37, 6.85, 0.72], "N4": [6.43, 2.37, 1.78], "N5": [6.8, 9.66, 8.43], "N6": [8.39, 6.2, 10.45], "N7": [9.11, 1.7, 3.11], "N8": [3.41, 5.21, 10.64], "N9": [2.42, 2.71, 6.55], "N10": [6.67, 8.37, 11.04], "N11": [2.14, 8.82, 8.37], "N12": [4.31, 4.57, 7.54], "N13": [10.57, 7.93, 3.21], "N14": [2.46, 6.14, 8.75], "N15": [5.8, 4.85, 0.33], "N16": [7.61, 4.13, 3.67], "N17": [10.26, 10.36, 1.89], "N18": [6.0, 1.8, 7.98], "N19": [4.03, 0.7, 6.29], "N20": [7.78, 2.88, 6.27], "N21": [1.61, 2.52, 3.01], "N22": [7.38, 2.46, 10.07], "N23": [0.66, 5.0, 5.82], "N24": [8.38, 9.47, 3.97], "N25": [6.26, 0.21, 5.34], "N26": [8.85, 6.24, 7.53], "N27": [10.48, 2.3, 5.57], "N28": [8.78, 1.52, 8.12], "N29": [8.35, 6.68, 4.36], "N30": [3.2, 0.76, 8.81], "N31": [2.04, 1.33, 0.42], "N32": [7.31, 10.53, 1.84], "N33": [10.16, 8.44, 5.83], "N34": [1.06, 0.19, 6.83], "N35": [1.49, 5.61, 3.24], "N36": [4.04, 6.52, 1.69], "N37": [0.43, 5.0, 10.42], "N38": [5.37, 7.15, 4.33], "N39": [10.44, 2.09, 10.45], "N40": [3.53, 3.65, 1.97], "N41": [6.86, 6.54, 2.11], "N42": [10.54, 3.8, 8.13], "N43": [7.3, 8.27, 6.18], "N44": [0.49, 6.99, 7.58], "N45": [6.46, 5.39, 5.93], "N46": [9.54, 5.72, 2.01], "N47": [3.12, 4.54, 4.73], "N48": [3.68, 8.89, 10.78], "N49": [2.29, 3.32, 9.22], "N50": [8.63, 10.54, 10.34], "N51": [7.07, 4.43, 8.45], "N52": [9.64, 9.11, 8.41], "N53": [4.94, 8.86, 2.1], "N54": [4.69, 2.59, 10.42], "N55": [8.99, 0.14, 5.95], "N56": [4.15, 0.78, 2.23], "N57": [5.3, 2.98, 5.49], "N58": [2.66, 7.0, 5.89], "N59": [3.76, 9.32, 4.57], "N60": [6.28, 6.78, 8.38], "N61": [2.3, 9.06, 2.24], "N62": [4.75, 8.52, 6.75], "N63": [8.3, 3.71, 0.99], "N64": [0.56, 10.64, 4.13], "Si65": [5.8, 1.62, 9.67], "Si66": [0.72, 9.53, 2.73], "Si67": [7.63, 9.87, 5.49], "Si68": [2.42, 4.09, 3.21], "Si69": [3.72, 9.75, 2.94], "Si70": [4.95, 8.96, 0.35], "Si71": [2.12, 7.3, 7.59], "Si72": [2.7, 9.78, 9.67], "Si73": [0.77, 0.85, 11.01], "Si74": [7.39, 2.81, 8.03], "Si75": [10.58, 10.13, 5.98], "Si76": [6.89, 6.89, 5.23], "Si77": [8.92, 1.62, 9.87], "Si78": [9.34, 8.07, 4.35], "Si79": [0.84, 3.38, 6.35], "Si80": [9.26, 5.02, 0.46], "Si81": [5.87, 5.29, 7.54], "Si82": [10.4, 5.42, 7.49], "Si83": [5.35, 7.23, 2.63], "Si84": [7.79, 5.95, 8.82], "Si85": [7.97, 2.89, 2.5], "Si86": [0.63, 3.56, 9.45], "Si87": [6.81, 3.87, 5.22], "Si88": [6.26, 8.34, 7.6], "Si89": [1.91, 5.74, 4.95], "Si90": [9.7, 7.76, 7.34], "Si91": [5.56, 1.5, 6.33], "Si92": [8.32, 10.19, 8.65], "Si93": [6.71, 3.36, 0.37], "Si94": [8.81, 0.06, 2.5], "Si95": [3.34, 4.7, 8.97], "Si96": [7.46, 9.94, 11.36], "Si97": [8.1, 5.7, 3.0], "Si98": [3.16, 2.06, 9.98], "Si99": [0.45, 6.52, 2.19], "Si100": [6.74, 6.39, 0.4], "Si101": [1.89, 6.0, 10.43], "Si102": [9.05, 1.78, 6.37], "Si103": [2.88, 2.01, 1.82], "Si104": [3.81, 3.69, 6.05], "Si105": [0.2, 1.76, 3.68], "Si106": [4.66, 10.0, 5.84], "Si107": [2.61, 1.06, 7.12], "Si108": [0.65, 9.73, 8.48], "Si109": [2.79, 7.73, 1.17], "Si110": [4.08, 7.78, 5.33], "Si111": [5.81, 0.81, 1.54], "Au112": [4.17, 4.9, 0.93]}}, "gap_in_hse06_ev": 4.44, "gap_in_r2scan_ev": 3.48, "levels": [{"charges": "0/−1", "above_valence_edge_in_hse06_ev": 1.04, "below_conduction_edge_in_hse06_ev": 3.39, "above_valence_edge_in_r2scan_ev": 0.64}, {"charges": "−1/−2", "above_valence_edge_in_hse06_ev": 2.93, "below_conduction_edge_in_hse06_ev": 1.51, "above_valence_edge_in_r2scan_ev": 2.35}, {"charges": "−2/−3", "above_valence_edge_in_hse06_ev": 3.26, "below_conduction_edge_in_hse06_ev": 1.17, "above_valence_edge_in_r2scan_ev": 2.67}], "vertical_levels": [{"from_charge": "0", "to_charge": "−1", "above_valence_edge_in_hse06_ev": 2.79, "below_conduction_edge_in_hse06_ev": 1.65}, {"from_charge": "−1", "to_charge": "0", "above_valence_edge_in_hse06_ev": 0.23, "below_conduction_edge_in_hse06_ev": 4.2}, {"from_charge": "−1", "to_charge": "−2", "above_valence_edge_in_hse06_ev": 3.77, "below_conduction_edge_in_hse06_ev": 0.66}, {"from_charge": "−2", "to_charge": "−1", "above_valence_edge_in_hse06_ev": 2.12, "below_conduction_edge_in_hse06_ev": 2.31}, {"from_charge": "−2", "to_charge": "−3", "above_valence_edge_in_hse06_ev": 4.8, "below_conduction_edge_in_hse06_ev": -0.36, "notes_on_hse06": ["Here it lies within the conduction band."]}, {"from_charge": "−3", "to_charge": "−2", "above_valence_edge_in_hse06_ev": 1.95, "below_conduction_edge_in_hse06_ev": 2.49}], "u_by_charge_in_hse06_ev": {"−2": 0.33}, "states_in_hse06": [{"charge": "0", "unpaired_electrons": 1, "carriers": "on or beside the defect", "lowest_of_the_charges_tried_at_fermi_levels": "below 1.04 eV", "formation_energy_in_r2scan_ev": 8.91, "bonds_of_the_added_Au": "N at 1.94, N at 2.00, N at 2.25 Å", "new_bonds_between_anions": ["N8–N14 at 1.56 Å"], "atoms_with_most_spin": [{"atom": "Au112", "spin": 0.45}, {"atom": "N36", "spin": 0.23, "from_the_added_atom_angstrom": 2.2, "bonds": "Si at 1.70, Si at 1.71, Au at 2.25 Å"}], "other_minima": [{"uncorrected_energy_over_this_in_hse06_ev": 0.41, "unpaired_electrons": 1}, {"uncorrected_energy_over_this_in_hse06_ev": 0.93, "unpaired_electrons": 3, "carriers": "some trapped elsewhere in the film"}, {"uncorrected_energy_over_this_in_hse06_ev": 1.24, "unpaired_electrons": 3, "carriers": "some away from the defect"}], "unpaired_electrons_tried_in_either_method": [1, 3], "starts": {"HSE06": 7, "r²SCAN": 10}, "largest_force_ev_per_angstrom": 0.023, "relaxed_positions_of_atoms_that_moved_over_0.15_angstrom": {"N1": [5.78, 10.98, 11.08], "N6": [8.58, 6.34, 10.41], "N8": [3.53, 5.66, 9.97], "N15": [6.13, 5.01, 0.02], "N21": [1.47, 2.44, 3.11], "N36": [4.08, 6.77, 1.73], "N40": [3.0, 3.64, 1.81], "N53": [5.02, 9.05, 2.13], "N54": [4.56, 2.81, 10.05], "Si68": [2.23, 4.05, 3.22], "Si93": [6.85, 3.48, 0.3], "Si95": [3.72, 4.17, 9.13], "Si98": [3.05, 1.95, 9.99], "Si100": [6.88, 6.52, 0.34], "Si103": [2.69, 1.97, 1.88], "Au112": [4.5, 4.65, 1.12]}}, {"charge": "−1", "unpaired_electrons": 0, "carriers": "on or beside the defect", "lowest_of_the_charges_tried_at_fermi_levels": "above 1.04 eV and below 2.93 eV", "formation_energy_in_r2scan_ev": 9.55, "correction_included_in_hse06_ev": 0.02, "bonds_of_the_added_Au": "N at 1.90, N at 1.96, N at 1.97 Å", "other_minima": [{"uncorrected_energy_over_this_in_hse06_ev": 0.56, "unpaired_electrons": 0}], "unpaired_electrons_tried_in_either_method": [0, 2], "starts": {"HSE06": 2, "r²SCAN": 15}, "largest_force_ev_per_angstrom": 0.016, "relaxed_positions_of_atoms_that_moved_over_0.15_angstrom": {"N6": [8.57, 6.29, 10.44], "N8": [3.68, 5.41, 10.58], "N15": [6.17, 4.92, 0.05], "N21": [1.43, 2.47, 3.1], "N32": [7.41, 10.64, 1.72], "N36": [4.26, 7.28, 1.53], "N40": [2.99, 3.62, 1.83], "N48": [3.63, 9.08, 10.81], "N53": [5.19, 9.36, 2.27], "N56": [4.02, 0.92, 2.28], "Si68": [2.21, 4.07, 3.23], "Si69": [3.69, 9.88, 3.01], "Si70": [4.91, 8.81, 0.53], "Si83": [5.5, 7.54, 2.66], "Si93": [6.88, 3.37, 0.3], "Si101": [2.01, 5.97, 10.54], "Si103": [2.65, 1.96, 1.86], "Si105": [0.06, 1.73, 3.75], "Si109": [2.73, 7.91, 1.15], "Au112": [4.52, 4.36, 0.98]}}, {"charge": "−2", "unpaired_electrons": 1, "carriers": "on or beside the defect", "lowest_of_the_charges_tried_at_fermi_levels": "above 2.93 eV and below 3.26 eV", "formation_energy_in_r2scan_ev": 11.9, "correction_included_in_hse06_ev": 0.45, "bonds_of_the_added_Au": "N at 1.92, N at 1.99, N at 2.07 Å", "atoms_with_most_spin": [{"atom": "Au112", "spin": 0.42}, {"atom": "N8", "spin": 0.31, "from_the_added_atom_angstrom": 2.1, "bonds": "Si at 1.70, Si at 1.72, Au at 2.07 Å"}], "unpaired_electrons_tried_in_either_method": [1], "starts": {"HSE06": 1, "r²SCAN": 17}, "largest_force_ev_per_angstrom": 0.014, "relaxed_positions_of_atoms_that_moved_over_0.15_angstrom": {"N6": [8.61, 6.32, 10.43], "N8": [3.59, 5.37, 10.56], "N15": [6.22, 4.95, -0.01], "N21": [1.44, 2.48, 3.09], "N32": [7.44, 10.55, 1.71], "N36": [4.26, 7.28, 1.52], "N40": [3.14, 3.6, 1.93], "N48": [3.64, 9.08, 10.8], "N53": [5.21, 9.34, 2.27], "N56": [4.05, 0.89, 2.27], "Si68": [2.25, 4.06, 3.24], "Si70": [4.92, 8.8, 0.52], "Si83": [5.52, 7.52, 2.65], "Si100": [6.9, 6.46, 0.38], "Si103": [2.71, 1.98, 1.86], "Si109": [2.74, 7.9, 1.13], "Si111": [5.79, 0.64, 1.58], "Au112": [4.6, 4.47, 1.06]}}, {"charge": "−3", "unpaired_electrons": 0, "carriers": "on or beside the defect", "lowest_of_the_charges_tried_at_fermi_levels": "above 3.26 eV", "formation_energy_in_r2scan_ev": 14.57, "correction_included_in_hse06_ev": 1.04, "bonds_of_the_added_Au": "N at 2.02, N at 2.04, N at 2.23, Si at 2.31 Å", "other_minima": [{"uncorrected_energy_over_this_in_hse06_ev": 0.48, "unpaired_electrons": 0}, {"uncorrected_energy_over_this_in_hse06_ev": 0.72, "unpaired_electrons": 2, "carriers": "some trapped elsewhere in the film"}], "unpaired_electrons_tried_in_either_method": [0, 2], "starts": {"HSE06": 3, "r²SCAN": 15}, "largest_force_ev_per_angstrom": 0.045, "relaxed_positions_of_atoms_that_moved_over_0.15_angstrom": {"N2": [1.0, 9.99, 10.0], "N4": [6.5, 2.21, 1.82], "N6": [8.75, 6.42, 10.56], "N8": [3.45, 5.67, 10.23], "N11": [2.49, 8.75, 8.36], "N14": [1.8, 5.89, 8.48], "N15": [6.38, 5.1, -0.3], "N23": [0.76, 5.15, 6.03], "N26": [9.05, 6.25, 7.87], "N30": [3.07, 0.79, 8.74], "N32": [7.45, 10.54, 1.74], "N34": [1.13, -0.03, 6.76], "N36": [4.26, 7.23, 1.53], "N37": [0.48, 4.88, 10.59], "N40": [3.25, 3.62, 1.78], "N43": [7.45, 8.24, 6.26], "N44": [0.53, 7.61, 7.52], "N48": [3.66, 9.11, 10.84], "N52": [9.52, 9.2, 8.28], "N53": [5.22, 9.3, 2.28], "Si70": [4.93, 8.81, 0.53], "Si73": [0.74, 0.69, 10.89], "Si82": [10.72, 5.63, 7.86], "Si83": [5.52, 7.48, 2.64], "Si84": [7.75, 5.86, 9.06], "Si90": [9.47, 7.82, 7.26], "Si95": [3.16, 4.76, 8.84], "Si100": [7.0, 6.52, 0.41], "Si108": [0.68, 9.31, 8.33], "Si109": [2.74, 7.86, 1.11], "Si111": [5.8, 0.62, 1.61], "Au112": [4.67, 4.5, 0.62]}}]}